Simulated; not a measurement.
{"formula": "BaZnGa2Sn", "space_group": "Imm2", "property": "relaxed structure and formation energy", "method": {"name": "r²SCAN", "program": "dft", "known_error": "On alloys and other crystals with few anions or none in our tests, it missed measured formation enthalpies by 0.05 eV per atom and volumes by 1.5% on average. Its competing phases and elements may have used any of our builds. Put on one zero, their energies agreed within 0.13 meV per atom in nine of ten, but about one magnetic run in fifty ended in another state."}, "notes": ["A learned potential took the relaxation's first steps, and DFT finished it. No distortion of lower symmetry was looked for, except any that an order of spins or orbitals brings, so the crystal may be unstable against one.", "The values with spin–orbit coupling rest on a further run, with no atom moved. All the others leave it out.", "The hull is built from a list of measured and predicted phases of these elements, in the same method. Most of those were relaxed by a learned potential and then loosely by DFT, which in a few left the potential's cell as it was.", "The states at the Fermi level are averaged over about 0.1 eV.", "A label such as Ga1 counts that element's sites, in the structure's order.", "Our list of phases has no other structure of this formula, so none was compared.", "r²SCAN puts grey tin, the reference for Sn, about 0.1 eV per atom too far below white tin, the metal (against the real difference in Mehl et al., arXiv:2010.07168). So a metal's formation energy can be about 0.1 eV too high for each Sn atom, as our fit to measured intermetallics also finds, with a wide scatter. That changes its energy above the hull only where elemental Sn is a competing phase."], "values": {"formation_energy_eV_per_atom": -0.451, "energy_above_hull_meV_per_atom": 37, "cohesive_energy_eV_per_atom": 2.94, "band_gap_eV": 0.0, "states_at_fermi_level_per_eV_per_atom": 0.25, "unenhanced_sommerfeld_coefficient_mJ_per_K2_per_mol_of_atoms": 0.59, "density_g_per_cm3": 6.36, "volume_Å3_per_atom": 24.05, "magnetic_order": "none", "formation_energy_with_spin_orbit_eV_per_atom": -0.451, "band_gap_with_spin_orbit_eV": 0.0, "states_at_fermi_level_with_spin_orbit_per_eV_per_atom": 0.25, "dimensions_of_bonding": 3, "is_polar": true, "nearest_neighbours_Å": {"Zn–Ga": 2.55, "Zn–Sn": 2.74, "Ba–Ga": 3.51}, "neighbours": {"Ba": "8 Ga (4 at 3.51, 2 at 3.61 and 2 at 3.64 Å), 4 Zn at 3.54 Å and 4 Sn (2 at 3.61 and 2 at 3.64 Å)", "Zn": "3 Ga (1 at 2.55 and 2 at 2.74 Å), 2 Sn at 2.74 Å and 4 Ba at 3.54 Å", "Ga1": "1 Zn at 2.55 Å, 2 Sn at 2.80 Å, 2 Ga at 2.80 Å and 4 Ba at 3.51 Å", "Ga2": "2 Zn at 2.74 Å, 2 Ga at 2.80 Å, 4 Sn at 3.29 Å and 4 Ba (2 at 3.61 and 2 at 3.64 Å) [distorted cuboctahedron]", "Sn": "2 Zn at 2.74 Å, 6 Ga (2 at 2.80 and 4 at 3.29 Å) and 4 Ba (2 at 3.61 and 2 at 3.64 Å) [distorted cuboctahedron]"}, "lowest_mixture_of_other_formulas": [{"formula": "BaGa4", "space_group": "I4/mmm", "share_of_atoms": 0.5, "formation_energy_eV_per_atom": -0.509, "structure_is_from": "the Materials Project"}, {"formula": "BaZn2Sn2", "space_group": "P4/nmm", "share_of_atoms": 0.5, "formation_energy_eV_per_atom": -0.467, "structure_is_from": "the Materials Project"}], "energy_above_that_mixture_meV_per_atom": 37}, "structure": {"cell": {"a": 4.655, "b": 4.647, "c": 11.119}, "sites": [["Ba", "2a", 0, 0, 0], ["Zn", "2a", 0, 0, 0.3821], ["Ga", "2a", 0, 0, 0.6111], ["Ga", "2b", 0, 0.5, 0.2515], ["Sn", "2b", 0, 0.5, 0.7513]], "relaxed_in": "r²SCAN", "before_relaxation": {"source": "a calculated one from the Alexandria database", "space_group": "Imm2", "cell": {"a": 4.715, "b": 4.718, "c": 11.192}, "sites": [["Ba", "2a", 0, 0, 0], ["Zn", "2a", 0, 0, 0.3821], ["Ga", "2a", 0, 0, 0.6127], ["Ga", "2b", 0, 0.5, 0.251], ["Sn", "2b", 0, 0.5, 0.7513]]}}, "notes_on_the_results": {"notes": ["The formation energy is relative to bcc Ba, hcp Zn, α-Ga and grey Sn.", "No moments survive from a start with parallel spins.", "Its electrons could fill whole bands, but these overlap the next by at least 1.03 eV."]}, "run_times": {"relaxation_and_ground_state": ["The learned potential PET-MAD, first guess at the structure, which DFT may not use (5 atoms): 12 s on 4 vCPUs (AMD EPYC).", "r²SCAN single point, 4 runs (5 atoms): from 10 s (75 k-points, spin-polarised) to 19 s (864 k-points) on 4 vCPUs (AMD EPYC), summing to 55 s.", "r²SCAN relaxation (5 atoms, 320 k-points, 6 steps): 31 s on 4 vCPUs (AMD EPYC).", "r²SCAN relaxation (5 atoms, 864 k-points, 5 steps): 15 s on 16 vCPUs (AMD EPYC).", "r²SCAN single point with band energies (5 atoms, 432 k-points, bands at 258 k-points): 34 s on 4 vCPUs (AMD EPYC).", "r²SCAN single point with density of states (5 atoms, 147 k-points, 1,176-point k-mesh for the density of states): 23 s on 4 vCPUs (AMD EPYC).", "r²SCAN+SOC single point with density of states (5 atoms, 147 k-points, 1,176-point k-mesh for the density of states): 21 s on 16 vCPUs (AMD EPYC).", "Together these used 20 vCPU-minutes."]}}